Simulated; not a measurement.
{"formula": "Ba3NiGe2O8", "space_group": "P-3m1", "property": "electric field gradients and quadrupole couplings", "method": {"name": "r²SCAN+U (U = 2.4 eV on Ni)", "program": "our DFT code", "known_error": "In our tests on 74 crystals, none a known magnet or with a U, 83 quadrupole couplings lay typically 10% from the measured ones, but small ones can be far off, and in four salts with nearly degenerate d orbitals Fe's Mössbauer splittings were mostly 1.6 to 3 times too large."}, "notes": ["The gradients are for atoms at rest. Vzz is the tensor's principal value of largest size. A coupling is the size of eQVzz/h, for the isotope's tabulated quadrupole moment Q (Stone, IAEA, INDC(NDS)-0833, 2021). A site's number counts its element's sites in the structure's order.", "The gradient at Ni is less sure than the known error says. In our repeats of gradients over 0.3 × 10²¹ V/m² that passed our other checks, our DFT code's and VASP's sizes differed by over a quarter at 17 of 48 sites of Ni and 12 of 44 of Ir, against 4% of all others.", "The gradients are those of the magnetic state, whose order, uneven filling of the orbitals or slight distortion can give a site a gradient or an asymmetry that the structure's symmetry forbids. Where it makes a site's atoms differ, the largest is given. An NQR line leaves out the hyperfine field of that order, which would split it.", "The remaining notes are on the crystal's structure and ground state.", "In our tests on oxides of divalent Mn or Ni, the gap in r²SCAN with a U was mostly too narrow, by up to 1.8 eV.", "r²SCAN+U can choose the wrong magnetic order, or give one to a crystal that really has none."], "values": {"sites": {"Ba1": {"Vzz_1e21_V_per_m2": -14.6, "asymmetry": 0.0, "isotope": "137Ba", "quadrupole_coupling_size_MHz": 83.2, "highest_NQR_line_MHz": 41.6}, "Ba2": {"Vzz_1e21_V_per_m2": -0.49, "asymmetry": 0.0, "isotope": "137Ba", "quadrupole_coupling_size_MHz": 2.8, "highest_NQR_line_MHz": 1.4}, "Ni": {"Vzz_1e21_V_per_m2": -0.063, "asymmetry": 0.18, "isotope": "61Ni", "quadrupole_coupling_size_MHz": 0.247, "highest_NQR_line_MHz": 0.124}, "Ge": {"Vzz_1e21_V_per_m2": -7.3, "asymmetry": 0.01, "isotope": "73Ge", "quadrupole_coupling_size_MHz": 34.6, "highest_NQR_line_MHz": 5.77}, "O1": {"Vzz_1e21_V_per_m2": 8.65, "asymmetry": 0.0, "Vzz_axis": "along c (towards a neighbouring Ge)", "isotope": "17O", "quadrupole_coupling_size_MHz": 5.35, "highest_NQR_line_MHz": 1.61}, "O2": {"Vzz_1e21_V_per_m2": 9.94, "asymmetry": 0.06, "Vzz_axis": "towards a neighbouring Ge", "isotope": "17O", "quadrupole_coupling_size_MHz": 6.15, "highest_NQR_line_MHz": 1.84}}}, "structure": {"cell": {"a": 5.706, "c": 7.383}, "sites": [["Ba", "1a", 0, 0, 0], ["Ba", "2d", "1/3", "2/3", 0.3414], ["Ni", "1b", 0, 0, 0.5], ["Ge", "2d", "1/3", "2/3", 0.7726], ["O", "2d", "1/3", "2/3", 0.0049], ["O", "6i", 0.1679, 0.8321, 0.6794]], "relaxed_in": "r²SCAN+U (U = 2.4 eV on Ni)", "starting_structure": "a calculated one from the Alexandria database"}, "ground_state": {"method": "r²SCAN+U", "program": "our DFT code", "energy_above_hull_meV_per_atom": 31, "magnetic_order": "antiferromagnetic"}, "notes_on_the_results": {"notes": ["By Löwdin's projections, O1's p orbital along the axis of Vzz holds 1.52 electrons, and the two across it 1.75 each on average; O2's p orbital along the axis of Vzz holds 1.55 electrons, and the two across it 1.76 each on average. These counts move charge from anions to cations, so they compare only between sites with like neighbours, and to about 0.03 electron. In our tests such counts followed large changes of a gradient, but not always those of about 10%."]}, "run_times": {"this_property": ["Our DFT code, r²SCAN+U single point with electric field gradients (28 atoms, 120 k-points, spin-polarised): 56 s on 16 vCPUs (AMD EPYC).", "Our DFT code, r²SCAN+U single point (28 atoms, 120 k-points, spin-polarised): 68 s on 16 vCPUs (AMD EPYC).", "Together these used 33 vCPU-minutes."]}}